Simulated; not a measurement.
{"formula": "CaIrGe", "space_group": "P4/nmm", "property": "orbital make-up of the electronic states", "method": {"name": "r²SCAN, with Löwdin's projections of the states", "program": "our DFT code", "known_error": "In our tests on 61 crystals, our DFT code and VASP agreed within 0.05 eV on a centre and 1 point on a share nine times in ten, but another choice of orbitals often changes a share by 10 to 60% of itself, and typically moves a centre by 0.1 eV, or by 0.3 for an early metal's d and 0.7 for a metal's p."}, "notes": ["Our DFT code projects the states on free atoms' orbitals, made orthogonal by Löwdin's method, and our own script averages over energy, so counts and shares are approximate.", "A shell's centre is the mean energy of the middle 80% of its filled states, over all its element's atoms, and its marks are the means around their 10% and 90% points. Its count includes its share of the bonds, so a formally empty shell has one too.", "Energies are from the Fermi level, and states are counted down to −12 eV, or −17 for Ge 4s and Ge 4p. A shell may have gaps between its marks, so its centre is a mean and needn't be a level. Weight in a distant band can pull a mark far out, and the centre too.", "Densities of states are of both spins, and are converged to about 5%, except beside narrow peaks and in dips. Those at the Fermi level are averaged over about 0.1 eV, so beside a steep edge they take in its tail.", "The rest of the states lies in shells that aren't named, such as most elements' outer s, or in no orbital, as between the atoms. Most metals' empty p shells aren't projected on, so their neighbours' counts and shares take in part of that weight.", "The empty d shell of Ca is projected on for the shares, and not for the counts.", "The d shell of Ca is wide enough to take in part of the neighbours' states, so its weight at the Fermi level can be too high.", "These states are calculated without spin–orbit coupling, which would split Ir 5d."], "values": {"filled_shells": {"Ir 5d": {"electrons_per_atom": 8.2, "centre_eV": -3.2, "lower_mark_eV": -5.5, "upper_mark_eV": -1.4}, "Ge 4s": {"electrons_per_atom": 1.5, "centre_eV": -9.35, "lower_mark_eV": -10.7, "upper_mark_eV": -3.7}, "Ge 4p": {"electrons_per_atom": 3.3, "centre_eV": -3.59, "lower_mark_eV": -5.8, "upper_mark_eV": -0.9}}, "states_at_the_fermi_level_per_eV_per_atom": 0.51, "mean_states_per_eV_per_atom_in_ranges_from_the_fermi_level": {"−1.5 to 0 eV": 0.36, "−0.3 to 0 eV": 0.5, "0 to 0.3 eV": 0.51, "0 to 1.5 eV": 0.58}, "shares_at_the_fermi_level_percent": {"Ca 3d": 35, "Ge 4p": 23, "Ir 5d": 23, "Ge 4s": 3, "the rest": 16}, "states_at_the_fermi_level_per_eV_per_atom_of_its_element": {"Ca 3d": 0.54, "Ir 5d": 0.36, "Ge 4s": 0.041, "Ge 4p": 0.36}}, "structure": {"origin_choice": 2, "cell": {"a": 4.188, "c": 6.926}, "sites": [["Ca", "2c", 0.25, 0.25, 0.3227], ["Ir", "2a", 0.75, 0.25, 0], ["Ge", "2c", 0.25, 0.25, 0.7991]], "relaxed_in": "r²SCAN", "starting_structure": "a calculated one from the Alexandria database"}, "ground_state": {"method": "r²SCAN", "program": "our DFT code", "energy_above_hull_meV_per_atom": 24, "magnetic_order": "none"}, "notes_on_the_results": {"notes": ["Within 1.5 eV of the Fermi level the density of states, per eV and atom and averaged over about 0.1 eV, is highest (1.02) at +1.15 eV. Within 1.5 eV of the Fermi level it is lowest (0.22) at −0.65 eV."]}, "run_times": {"this_property": ["Our DFT code, r²SCAN single point with density of states, 2 runs (6 atoms, 405 k-points, 2,560-point k-mesh for the density of states): 30 to 32 s each on 4 vCPUs (AMD EPYC).", "Of these, the runs added for the analysis of the shells (methods run: r²SCAN) used 2.1 vCPU-minutes.", "Of these, the runs added for the analysis of the Fermi level (methods run: r²SCAN) used 2.0 vCPU-minutes.", "A calculation may also rest on runs that weren't added for it."]}}